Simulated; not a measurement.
{"material": "CdCl₂ on ZrSe₂, parallel", "series": ["One layer on ZrSe₂, parallel, on a common lattice: the upper layer changes", "CdCl₂ on one layer, parallel, on a common lattice: the lower layer changes"], "method": "Plane-wave PAW DFT in VASP, with static nuclei and a dipole correction, for a free-standing stack. It's relaxed in r²SCAN+rVV10 at 380 eV and 12×12 k-points, and again in each of rev-vdW-DF2, optB86b-vdW and LDA, on that method's own lattice. The layers are strained to one lattice, at which their tensions cancel, so there is no moiré. HSE06-D3(BJ) gives single points on the r²SCAN+rVV10 structures, at 350 eV and 9×9 k-points. Levels are generalised Kohn–Sham ones, on the mesh and the lines of symmetry, or for HSE06 on its mesh and at the main method's edges and valleys. Spin–orbit coupling is left out unless it's named, and starts with spin were tried in r²SCAN+rVV10. Each layer's type of structure is assumed, and it may never have been made in that form. The whole upper layer is shifted along the cell's long diagonal, and at each shift only its mean place in the plane is held. Each stacking keeps its symmetry, which in the hollows is threefold. Barriers and stresses are read from a Fourier series through those energies and slopes. Real bilayers switch by moving their walls, so the barrier gives no coercive field. The FFT grids are set by hand, so that compared runs share them, and VASP warns wherever one is under its accurate size.", "definitions": "In the eclipsed stacking the facing anions lie over each other, and the hollow ones are a third and two thirds of the cell's long diagonal from it. A stacking's letters are its planes' sites from the bottom, with capitals for the anions and a space between layers. Two layers are parallel if the sites run the same way from the first plane of each to its second. The binding energy is against the layers alone on the same lattice, per area of one interface, and a spacing is between the facing planes of atoms. The potential's step is the electrostatic potential in the vacuum above less that below, and so is positive where the dipole points up. An electron's vacuum level is that much higher below than above. The polarisation is the dipole per area, which is ε₀ times the step. The moved electrons are those that cross the middle of a gap as the layers are put together.", "known_errors": ["Against measurements, r²SCAN+rVV10's mean absolute error, as a share of their mean, is 16% for the steps of BN's and four dichalcogenides' parallel stacks of 2 to 6 layers (chiefly Wang et al., arXiv:2108.07659, and Cao et al., arXiv:2407.20303; 14 values, mostly too low; 18% in changes between like cases, with 13 of 16 the right way; mark met); 2.8% for a BN bilayer's steps up to 1.7 GPa (arXiv:2609.30491; 5 values, mostly too high; 13% in changes between like cases, with 10 of 10 the right way; mark met); 6% for the splittings at K between the layers of WSe₂ (2 values; 36% in changes between like cases, with 1 of 1 the right way; mark met); 7% for bilayers' shear modes (10 values, mostly too low; 29% in changes between like cases, with 4 of 4 the right way; mark met); 6% for their breathing modes (7 values, mostly too low; 48% in changes between like cases, with 5 of 5 the right way; mark met); 51% for a shear wall's width in WS₂ (Weston et al., arXiv:1911.12664, who don't define it; 1 value, too high; mark missed); 0.3% for hexagonal layers' lattice constants, against their bulk crystals' (11 values, mostly too high; 2.2% in changes between like cases, with 53 of 53 the right way; mark met); 1.6% for the distances between layers' middles, against their bulk crystals' (13 values, mostly too high; 3.4% in changes between like cases, with 67 of 67 the right way; mark met). The marks are our own, and were set beforehand.", "Barriers and binding energies weren't checked against measurements. In an early sample of these bilayers, the bridge's energy differs from the RPA's by 6% (40 cases, and 30% at worst) in r²SCAN+rVV10, and by 77% (40 cases, mostly above, and 124% at worst) in HSE06-D3(BJ). Neither the RPA nor HSE06-D3(BJ) has its own spacings, on which that energy depends steeply.", "The LDA has no long-range dispersion. Its binding energies in an early sample of bilayers differ from r²SCAN+rVV10's by 34% (144 cases, mostly below, and 50% at worst).", "In an early sample, Quantum ESPRESSO differs from VASP by 7% (47 cases, mostly below, and at worst −9.9 against +1.9 mV) in the step, and 11% (56 cases, mostly below, and 18% at worst) in the bridge's energy. Each such percentage is the sum of the differences' sizes over the sum of the values'. A later case can differ by more than the sample's worst.", "A Janus layer's own step differs between the codes through Quantum ESPRESSO's potentials, which were made for PBE. In one MoSSe layer its step is 11% under VASP's with PseudoDojo's and 5% over with SG15's, while harder potentials move VASP's by under 2%.", "Band edges and gaps weren't checked against measurements. These methods' gaps, HSE06's included, are usually under a free layer's quasiparticle gap."], "layers_from_the_bottom": [{"layer": "ZrSe₂", "structure": "octahedral (T)", "r²SCAN+rVV10": {"own_lattice_constant_A": 3.791, "strain_percent": 0.19, "size_of_its_own_step_V": 0.0}}, {"layer": "CdCl₂", "structure": "octahedral (T)", "r²SCAN+rVV10": {"own_lattice_constant_A": 3.812, "strain_percent": -0.37, "size_of_its_own_step_V": 0.0}}], "symmetry": "The two hollow stackings aren't related by symmetry, so they can differ in energy, and their dipoles needn't be opposite.", "lattice_constant_A": {"r²SCAN+rVV10": 3.798, "rev-vdW-DF2": 3.79, "optB86b-vdW": 3.782, "LDA": 3.722}, "binding_energy_in_the_lower_hollow_meV_per_A2": {"r²SCAN+rVV10": 13.71, "LDA": 9.2}, "stackings": {"first hollow": {"sites": "AbC AbC", "spacing_A": {"r²SCAN+rVV10": 3.071, "rev-vdW-DF2": 3.018, "optB86b-vdW": 3.023, "LDA": 2.879}, "potential's_step_mV": {"r²SCAN+rVV10": 64.4, "rev-vdW-DF2": 62.6, "optB86b-vdW": 66.0, "LDA": 97.8, "HSE06-D3(BJ)": 54.0}, "upward_force_left_on_the_upper_layer_eV_per_A_per_cell": {"HSE06-D3(BJ)": -0.066}, "electrons_moved_up_1e12_per_cm2": {"r²SCAN+rVV10": [-1.53]}, "shear_mode_of_rigid_layers_per_cm": {"r²SCAN+rVV10": 16.1, "rev-vdW-DF2": 16.4, "optB86b-vdW": 16.4, "LDA": 17.5}, "breathing_mode_of_rigid_layers_per_cm": {"r²SCAN+rVV10": 31.1, "rev-vdW-DF2": 31.4, "optB86b-vdW": 31.4, "LDA": 33.2}, "gap_eV": {"r²SCAN+rVV10": 0.857, "rev-vdW-DF2": 0.477, "optB86b-vdW": 0.461, "LDA": 0.288, "HSE06": 1.219}, "valence_and_conduction_edges_against_the_vacuum_above_eV": {"r²SCAN+rVV10": [-5.954, -5.097], "rev-vdW-DF2": [-5.741, -5.264], "optB86b-vdW": [-5.686, -5.225], "LDA": [-5.609, -5.321], "HSE06": [-6.159, -4.94]}, "their_places": {"r²SCAN+rVV10": ["Γ, with 100% and 0% on the layers from the bottom", "M, with 100% and 0% on the layers from the bottom"], "rev-vdW-DF2 with spin–orbit coupling": ["Γ, with 100% and 0% on the layers from the bottom", "M, with 99% and 1% on the layers from the bottom"], "HSE06": ["Γ, with 100% and 0% on the layers from the bottom", "M, with 100% and 0% on the layers from the bottom"]}}, "second hollow": {"sites": "AbC BcA", "energy_over_the_first_hollow_meV_per_cell": {"r²SCAN+rVV10": 7.79, "optB86b-vdW": 11.42, "LDA": 14.51, "HSE06-D3(BJ)": 13.78}, "spacing_A": {"r²SCAN+rVV10": 3.144, "rev-vdW-DF2": 3.104, "optB86b-vdW": 3.104, "LDA": 2.987}, "potential's_step_mV": {"r²SCAN+rVV10": 24.3, "rev-vdW-DF2": 21.6, "optB86b-vdW": 24.9, "LDA": 32.1, "HSE06-D3(BJ)": 19.4}, "upward_force_left_on_the_upper_layer_eV_per_A_per_cell": {"HSE06-D3(BJ)": -0.062}, "electrons_moved_up_1e12_per_cm2": {"r²SCAN+rVV10": [-0.71]}, "shear_mode_of_rigid_layers_per_cm": {"r²SCAN+rVV10": 13.4, "rev-vdW-DF2": 12.7, "optB86b-vdW": 13.0, "LDA": 12.5}, "breathing_mode_of_rigid_layers_per_cm": {"r²SCAN+rVV10": 30.8, "rev-vdW-DF2": 31.0, "optB86b-vdW": 31.3, "LDA": 32.1}, "gap_eV": {"r²SCAN+rVV10": 0.854, "rev-vdW-DF2": 0.475, "optB86b-vdW": 0.458, "LDA": 0.285, "HSE06": 1.218}, "valence_and_conduction_edges_against_the_vacuum_above_eV": {"r²SCAN+rVV10": [-5.984, -5.13], "rev-vdW-DF2": [-5.77, -5.296], "optB86b-vdW": [-5.716, -5.257], "LDA": [-5.658, -5.373], "HSE06": [-6.185, -4.967]}, "their_places": {"r²SCAN+rVV10": ["Γ, with 100% and 0% on the layers from the bottom", "M, with 100% and 0% on the layers from the bottom"], "rev-vdW-DF2 with spin–orbit coupling": ["Γ, with 100% and 0% on the layers from the bottom", "M, with 100% and 0% on the layers from the bottom"], "HSE06": ["Γ, with 100% and 0% on the layers from the bottom", "M, with 100% and 0% on the layers from the bottom"]}}, "bridge": {"sites": "midway between the hollows", "energy_over_the_first_hollow_meV_per_cell": {"r²SCAN+rVV10": 16.96, "LDA": 19.5, "HSE06-D3(BJ)": 24.75}, "spacing_A": {"r²SCAN+rVV10": 3.213, "LDA": 3.049}, "potential's_step_mV": {"r²SCAN+rVV10": 54.4, "LDA": 80.3, "HSE06-D3(BJ)": 46.9}, "upward_force_left_on_the_upper_layer_eV_per_A_per_cell": {"HSE06-D3(BJ)": -0.063}}, "eclipsed": {"sites": "AbC CaB", "energy_over_the_first_hollow_meV_per_cell": {"r²SCAN+rVV10": 66.14, "optB86b-vdW": 69.29, "LDA": 57.47, "HSE06-D3(BJ)": 94.49}, "spacing_A": {"r²SCAN+rVV10": 3.706, "rev-vdW-DF2": 3.633, "optB86b-vdW": 3.625, "LDA": 3.547}, "potential's_step_mV": {"r²SCAN+rVV10": 76.3, "rev-vdW-DF2": 89.0, "optB86b-vdW": 94.0, "LDA": 114.3, "HSE06-D3(BJ)": 71.4}, "upward_force_left_on_the_upper_layer_eV_per_A_per_cell": {"HSE06-D3(BJ)": -0.058}}}, "sliding_between_the_hollows": {"change_in_the_step_from_the_first_to_the_second_mV": {"r²SCAN+rVV10": -40.2, "rev-vdW-DF2": -41.0, "optB86b-vdW": -41.1, "LDA": -65.6, "HSE06-D3(BJ)": -34.6}, "half_the_change_in_polarisation_pC_per_m": {"r²SCAN+rVV10": 0.178, "rev-vdW-DF2": 0.181, "optB86b-vdW": 0.182, "LDA": 0.291, "HSE06-D3(BJ)": 0.153}, "methods_agree_on_that_change's_sign": "yes", "methods_agree_on_the_lower_hollow": "yes", "barrier_from_the_lower_hollow_meV_per_cell": {"r²SCAN+rVV10": 17.15, "LDA": 20.33}, "barrier_from_the_lower_hollow_meV_per_A2": {"r²SCAN+rVV10": 1.373, "LDA": 1.694}, "barrier_from_the_higher_hollow_meV_per_cell": {"r²SCAN+rVV10": 9.36, "LDA": 5.81}, "largest_shear_stress_out_of_the_lower_hollow_MPa": {"r²SCAN+rVV10": 295.0, "optB86b-vdW": 321.0, "LDA": 352.0}}, "r²SCAN+rVV10_along_the_long_diagonal": {"shift_from_the_eclipsed_stacking_A": [0.0, 1.097, 2.193, 2.741, 3.29, 3.838, 4.386, 5.483], "energy_meV_per_cell": [66.14, 42.84, 0.0, 9.01, 16.96, 13.74, 7.79, 43.75], "spacing_A": [3.706, 3.449, 3.071, 3.146, 3.213, 3.189, 3.144, 3.461], "potential's_step_mV": [76.3, 76.0, 64.4, 65.2, 54.4, 35.7, 24.3, 66.3]}, "r²SCAN+rVV10_structure_in_the_first_hollow": {"cell_A": [[3.2896, -1.8992, 0.0], [3.2896, 1.8992, 0.0], [0.0, 0.0, 24.0]], "fractional_positions": {"Se": "0.0000 0.0000 0.3101; 0.6667 0.6667 0.4405", "Zr": "0.3333 0.3333 0.3753", "Cl": "0.0000 0.0000 0.5684; 0.6667 0.6667 0.6899", "Cd": "0.3333 0.3333 0.6291"}}, "run_times": ["r²SCAN+rVV10 relaxation in VASP, 15 runs (3 to 6 atoms): 80 to 888 s each on 8 vCPUs (AMD EPYC).", "r²SCAN+rVV10 relaxation in VASP, 6 runs (6 atoms): 537 to 1,024 s each on 16 vCPUs (AMD EPYC, Intel Xeon).", "r²SCAN+rVV10 single point and bands in VASP, 2 runs (6 atoms): 271 to 272 s each on 16 vCPUs (AMD EPYC).", "r²SCAN+rVV10 single points in VASP, 2 runs (6 atoms): 565 to 663 s each on 8 vCPUs (AMD EPYC).", "rev-vdW-DF2 relaxation in VASP, 18 runs (3 to 6 atoms): 23 to 468 s each on 8 vCPUs (AMD EPYC).", "rev-vdW-DF2 single point and bands in VASP, 2 runs (6 atoms): 233 to 284 s each on 8 vCPUs (AMD EPYC).", "rev-vdW-DF2 single point and bands with spin–orbit coupling in VASP, 2 runs (6 atoms): 631 to 642 s each on 16 vCPUs (AMD EPYC).", "rev-vdW-DF2 single points in VASP, 2 runs (6 atoms): 299 to 347 s each on 8 vCPUs (AMD EPYC).", "optB86b-vdW relaxation in VASP, 18 runs (3 to 6 atoms): 34 to 480 s each on 8 vCPUs (AMD EPYC, Intel Xeon).", "optB86b-vdW single point and bands in VASP, 2 runs (6 atoms): 81 to 213 s each on 8 vCPUs (AMD EPYC, Intel Xeon).", "optB86b-vdW single points in VASP, 2 runs (6 atoms): 488 to 536 s each on 8 vCPUs (AMD EPYC).", "LDA relaxation in VASP, 18 runs (3 to 6 atoms): 18 to 628 s each on 8 vCPUs (AMD EPYC, Intel Xeon).", "LDA single point and bands in VASP, 2 runs (6 atoms): 90 to 157 s each on 8 vCPUs (AMD EPYC).", "LDA single points in VASP, 2 runs (6 atoms): 283 to 287 s each on 8 vCPUs (AMD EPYC).", "HSE06-D3(BJ) single point in VASP, 4 runs (6 atoms): 1,088 to 2,255 s each on 32 vCPUs (AMD EPYC).", "r²SCAN+rVV10 single points with spin in VASP, 2 runs (6 atoms): 314 to 366 s each on 8 vCPUs (AMD EPYC).", "r²SCAN+rVV10 single points of the layers, together and alone, in VASP, 2 runs (6 atoms): 240 to 306 s each on 8 vCPUs (AMD EPYC)."]}